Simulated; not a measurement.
{"formula": "MgCO3", "space_group": "R-3c", "property": "the elastic constants, and the bulk, shear and Young's moduli", "method": {"name": "small strains, starting from the crystal as relaxed in vdW-DF-cx", "program": "VASP 6.6.1", "run_in": "vdW-DF-cx", "as_run": ["VASP strained the relaxed crystal, in vdW-DF-cx."], "by_quantity": ["bulk modulus: vdW-DF-cx, Hill's mean"], "in_general": "The cell is strained slightly along each independent direction, its atoms are relaxed, and the elastic constants are read from the stresses, in the ground state's own method and magnetic order. The moduli are Hill's means for a dense polycrystal at 0 K. They say how a perfect crystal gives at first, and nothing of when it yields or breaks. Our DFT code, VASP or ABINIT gives the forces and stresses, and our own scripts fit the constants to them. Outside our DFT code they also relax the atoms, and they correct VASP's stress for its cutoff."}, "notes": ["VASP strained the relaxed crystal, in vdW-DF-cx."], "values": {"bulk_modulus_in_GPa": 108, "shear_modulus_in_GPa": 67, "Young's_modulus_in_GPa": 166}, "structure": {"cell": {"a": 4.664, "c": 14.967}, "sites": [["Mg", "6b", 0, 0, 0], ["C", "6a", 0, 0, 0.25], ["O", "18e", 0.2774, 0, 0.25]], "relaxed_in": "vdW-DF-cx", "starting_structure": "a measured one from the Crystallography Open Database"}, "notes_on_the_results": {"notes": ["Elastic constants in GPa (atoms relaxed under strains of about 1%, x along a and y in the plane of a and b): C₁₁ = 249, C₁₂ = 69.7, C₁₃ = 55.3, C₃₃ = 146, C₄₄ = 55.3, C₁₄ = 20.1.", "A polycrystal, by Hill's mean: bulk modulus 108 GPa, shear modulus 66.6 GPa, Young's modulus 166 GPa, Poisson's ratio 0.24."]}, "run_times": {"this_calculation": ["The learned potential PET-OMat, finite-difference Hessian to precondition DFT's relaxation, 4 runs (10 atoms): 13 to 15 s each on 4 vCPUs (AMD EPYC), summing to 55 s.", "VASP, vdW-DF-cx relaxation in a fixed cell for the elastic constants, 4 runs (10 atoms, 200 k-points): from 70 s (2 steps) to 2.1 min (3 steps) on 16 vCPUs, summing to 7.1 min.", "Together these used 2.0 vCPU-hours."]}}